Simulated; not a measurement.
{"formula": "CaS3O10", "space_group": "P2_1/c", "property": "electronic permittivity and Born charges", "method": {"name": "HSE06 perturbation theory, with the ions held, on the structure from r²SCAN", "program": "dft", "known_error": "In our tests of HSE06 on 19 crystals without moments, the electronic permittivity was typically 2% from the measured one, and at worst 35% too low."}, "notes": ["The indices and the reflectance, at normal incidence, hold well below the gap and above the vibrations, and the polarisability is by Clausius and Mossotti's relation. A single permittivity is a mean over directions, and the single index and the reflectance follow from the mean electronic permittivity. The principal indices are listed lowest first, and the birefringence is their spread.", "Tensors have x along a and y in the plane of a and b, and a Born tensor is that of the atom at its site's listed position, with a row for each direction of the field. An element's sites are numbered in the structure's order.", "The structure's stability wasn't tested in HSE06.", "The remaining notes are on the crystal's structure and ground state.", "The gap in r²SCAN is typically 20 to 30% too narrow, by our tests."], "structure": {"cell": {"a": 8.425, "b": 9.075, "c": 12.935, "beta": 128.83}, "sites": [["Ca", "4e", 0.2259, 0.2253, 0.0228], ["S", "4e", 0.0556, 0.0763, 0.2128], ["S", "4e", 0.2961, 0.612, 0.1388], ["S", "4e", 0.3533, 0.6645, 0.502], ["O", "4e", 0.0078, 0.5759, 0.6728], ["O", "4e", 0.0918, 0.6552, 0.0795], ["O", "4e", 0.1182, 0.1609, 0.1497], ["O", "4e", 0.1646, 0.1045, 0.3511], ["O", "4e", 0.1784, 0.6497, 0.3488], ["O", "4e", 0.3196, 0.5644, 0.5716], ["O", "4e", 0.328, 0.0423, 0.6338], ["O", "4e", 0.3299, 0.6721, 0.0273], ["O", "4e", 0.4526, 0.6863, 0.26], ["O", "4e", 0.4608, 0.1578, 0.9793]], "relaxed_in": "r²SCAN", "starting_structure": "a calculated one from the Materials Project"}, "values": {"electronic_permittivity": 2.33, "refractive_index": 1.53, "principal_refractive_indices": [1.517, 1.525, 1.535], "birefringence": 0.018, "reflectance_below_the_gap": 0.043, "electronic_polarisability_Å3_per_formula_unit": 14.1, "electronic_permittivity_tensor": [[2.32, 0, 0.03], [0, 2.33, 0], [0.03, 0, 2.34]], "born_charges_e": [{"site": "Ca", "mean": 2.79, "tensor": [[2.85, -0.28, -0.03], [-0.04, 2.79, 0.19], [0.05, -0.21, 2.73]]}, {"site": "S1", "mean": 3.42, "tensor": [[3.33, 0.1, -0.09], [-0.14, 3.32, 0.1], [0.61, -0.22, 3.6]]}, {"site": "S2", "mean": 3.56, "tensor": [[3.41, 0.14, -0.06], [0.44, 3.67, -0.63], [-0.25, 0.08, 3.61]]}, {"site": "S3", "mean": 3.5, "tensor": [[3.46, -0.77, 0.66], [-0.1, 3.57, 0.27], [-0.09, 0.74, 3.46]]}, {"site": "O1", "mean": -1.23, "tensor": [[-0.79, 0, 0], [0.1, -1.88, 0.5], [-0.11, 0.21, -1.04]]}, {"site": "O2", "mean": -1.28, "tensor": [[-1.84, 0.37, -0.51], [0.19, -0.97, 0.19], [-0.32, 0.16, -1.02]]}, {"site": "O3", "mean": -1.28, "tensor": [[-1.7, -0.54, 0.53], [-0.39, -1.05, 0.23], [0.25, 0.23, -1.08]]}, {"site": "O4", "mean": -1.27, "tensor": [[-0.84, 0.02, 0.14], [0.08, -0.93, -0.27], [0.2, -0.37, -2.03]]}, {"site": "O5", "mean": -1.53, "tensor": [[-1.52, -0.31, -0.83], [-0.45, -0.93, -0.5], [-0.82, -0.45, -2.15]]}, {"site": "O6", "mean": -1.1, "tensor": [[-0.96, -0.1, 0.04], [-0.34, -1.36, 0.22], [0.19, 0.17, -0.97]]}, {"site": "O7", "mean": -1.34, "tensor": [[-0.8, -0.08, -0.03], [-0.21, -2.29, 0.2], [0.01, 0.14, -0.92]]}, {"site": "O8", "mean": -1.6, "tensor": [[-1.39, -0.89, 0.59], [-0.85, -2.06, 0.74], [0.78, 0.92, -1.35]]}, {"site": "O9", "mean": -1.3, "tensor": [[-0.92, -0.13, -0.24], [-0.15, -0.98, -0.18], [-0.36, -0.49, -2.0]]}, {"site": "O10", "mean": -1.34, "tensor": [[-2.28, -0.1, -0.17], [-0.13, -0.89, 0.03], [-0.12, 0.13, -0.84]]}]}, "ground_state": {"method": "r²SCAN", "program": "dft", "energy_above_hull_meV_per_atom": 0, "magnetic_order": "none"}, "run_times": {"this_property": ["HSE06 single point (56 atoms, 4 k-points): 26 s on 16 vCPUs (AMD EPYC).", "HSE06 DFPT permittivity and Born charges with their ground state (56 atoms, 4 k-points, further k-points of its own for the field's response): 83 s on 32 vCPUs (AMD EPYC).", "Together these used 51 vCPU-minutes."]}}